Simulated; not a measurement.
{"what": "Modifying a surface, as before an etch: added H, on bare Cu(110)", "coverage": "4 H atoms in the cell, which is 5.6 per nm², or 1/2 for each (1×1) cell of the unreconstructed face", "series": "The coverage changes, through 1, 2, 4, 6, 8, 12 and 16 in the cell.", "method": "Plane-wave PAW DFT in our DFT code, with a smooth cutoff centred on 570 eV, a Γ-centred 3×5 mesh, a dipole correction, and Gaussian smearing of 0.2 eV, extrapolated to zero. Slabs and gases were relaxed in r²SCAN+rVV10. RPBE and rev-vdW-DF2 are single points on the r²SCAN+rVV10 structures and lattice, and of those only rev-vdW-DF2 has dispersion. The cell keeps the untreated lattice, so a modified layer can be strained. Energies have no zero-point, thermal or spin–orbit terms, and none is a barrier. Each slab's energy had a search for lower electronic states, spin-polarised ones included. Each gas is the lowest of a few shapes, in each functional's own lowest spin, which needn't be the measured ground state.", "starting_surface": "Cu₆₄, over 71.7 Å². The slab was cut from the bulk crystal, with 8 atomic layers. The lowest 3 are held at the bulk's places.", "search": "Basin hopping with short anneals, on the learned potentials PET-MAD-XS and PET-MAD-S (1.6), which have no spin, tried 7,713 structures, with the added atoms on the surface, in its bonds and beneath it. From the lowest, 200 more were tried on another learned potential. The lowest structures with other added elements were also tried here, first on a learned potential. The surface's own atoms could move, but none was added or lost. A structure didn't count if a molecule had come off (but for a hydride that hydrogen bonds hold), if two like added atoms had bonded, if one lay among the held atoms, or if it stood over 6 Å above the starting top. DFT calculated 20 of them and relaxed 15, with PET-MAD-S choosing the optimiser's steps. DFT ranked them without spin, apart from the few that had a search for lower states. The lowest in this cell needn't be the real surface's form, nor one that it can reach.", "known_errors": "This kind's check against measurements passed for structures, and missed for energies and levels. In r²SCAN+rVV10, 25 bond lengths of adatoms on metals, Si and Ge were off by a mean 1.3% (0.03 Å), and the commonest site was right in all 30 layers, though for I on Ni(100) the lowest structure was a rebuilt one, and not the measured overlayer. It overbound H, O, Cl and I on metals by a mean 12% of the bond to the free atom (0.41 eV in 14 cases, against a mark of 8%), and by 28% in the four with a halogen. On those 14, rev-vdW-DF2 erred by 12% and RPBE by 5%. They take the lowest calculated coverage, which can be below the measured one. In r²SCAN+rVV10, eight changes of a work function, ionisation energy or electron affinity were off by a mean 38% (0.51 eV, against a mark of 25%), and 11 of 12 measured signs were right. The largest error was 87% (2.6 eV), for O on diamond, where the search found a rebuilt layer that the real surface needn't have. Against nine measured enthalpies of reactions among main-group gases, the bare electronic energies were off by a mean 2% (0.16 eV) in r²SCAN+rVV10, 8% in RPBE, 5% in rev-vdW-DF2 and 2% in HSE06. Against four of tungsten's fluorides, which also lack spin–orbit coupling, r²SCAN+rVV10 overbound by a mean 7% (0.9 eV). Removal energies haven't been checked against measurements, and aren't etch rates. They can jump by several eV between coverages, with how well the hole heals. Of about 1,600 whose remaining atoms another calculation also reached, a fifth were over 10% lower with the rest in its lowest known form. RPBE's removal energies can be far below the others'. In one test each on Si, TiN and HfO₂, relaxing the slabs in RPBE at its own volume raised them by 1, 5 and 19% (up to 0.65 eV), which closed under a fifth of that difference. A second search, twice as hard and from another seed, ended over 0.05 eV a cell above or below the first in 3 of 78 plain overlayers, and in 33 of 76 rebuilt layers. Those 33 differed by a median 3% of the mean reaction energy (0.04 eV), and four by over 10%. On the same structures and one k-point, VASP differed from our DFT code by a mean 0.7% in both 173 reaction energies (0.01 eV) and 100 removal energies (0.03 eV).", "lowest_structure_in_r²SCAN+rVV10": "The added atoms lie on the surface, and break none of its back bonds.", "reaction_energies_eV (negative is downhill)": [{"reaction": "1/2 H₂(g) → H(surface)", "mean_from_the_starting_surface": {"r²SCAN+rVV10": -0.31, "RPBE": -0.01, "rev-vdW-DF2": -0.16}, "methods_on_its_sign": "too near zero to tell", "mean_from_2_to_4_in_the_cell": {"r²SCAN+rVV10": -0.31, "RPBE": -0.04, "rev-vdW-DF2": -0.17}}, {"reaction": "H(g) → H(surface)", "mean_from_the_starting_surface": {"r²SCAN+rVV10": -2.64, "RPBE": -2.3, "rev-vdW-DF2": -2.59}, "methods_on_its_sign": "they agree"}], "taking_off_an_atom": {"about": "The energy to take one atom of the surface into the gas, alone or with ligands from within 5 Å. PET-MAD-S ranked up to 12 unlike atoms that have enough within that reach, mostly with only their own and the nearest others, and DFT relaxed what the easiest of those left behind. That had no further search, so each value is an upper bound on its reaction's energy in this cell. A lone atom was taken from a modified site. Bonds and moves are net changes, since a like atom can drop into the hole. Only these products were tried.", "from_this_surface": [{"leaves_as": "Cu(g)", "its_unpaired_electrons_in_r²SCAN+rVV10": 1, "energy_eV": {"r²SCAN+rVV10": 4.49, "RPBE": 3.21, "rev-vdW-DF2": 3.89}, "methods_on_the_sign": "they agree", "bonds_cut": {"Cu–Cu": 7, "Cu–H": 1}, "net_bonds_gained_by_the_rest": {"Cu–H": 1}, "atoms_tried": 5, "largest_move_of_the_rest_Å": 1.08}, {"leaves_as": "CuH(g)", "its_unpaired_electrons_in_r²SCAN+rVV10": 0, "energy_eV": {"r²SCAN+rVV10": 4.11, "RPBE": 2.7, "rev-vdW-DF2": 3.41}, "methods_on_the_sign": "they agree", "bonds_cut": {"Cu–Cu": 7, "Cu–H": 3}, "its_ligands": "It had none of its 1 ligand, and took 1 from other atoms.", "atoms_tried": 12, "largest_move_of_the_rest_Å": 0.09}], "from_the_starting_surface": [{"leaves_as": "Cu(g)", "its_unpaired_electrons_in_r²SCAN+rVV10": 1, "energy_eV": {"r²SCAN+rVV10": 4.51, "RPBE": 3.31, "rev-vdW-DF2": 3.91}, "methods_on_the_sign": "they agree", "bonds_cut": {"Cu–Cu": 7}, "atoms_tried": 3, "largest_move_of_the_rest_Å": 0.06}]}, "the_modified_layer": {"about": "All in r²SCAN+rVV10, as means over each group. For the surface's own atoms, two numbers are the values before and after the modification. Bonds are judged by distance. A back bond joins two of the starting surface's atoms, other than H and terminal groups, and counts as broken once it's 25% longer or another atom has gone into it. ICOHP (more negative for a stronger covalent bond, and not a bond energy) and the bond order ICOBI come from our DFT code's own, still provisional projection, and compare only between bonds of the same elements. Bader's charges are left out where their basins are in doubt. Löwdin's depend on the projection, and show only trends.", "added_atoms": [{"atoms": "3 H, bonded to 3 Cu", "height_over_those_Å": 0.9, "Bader_charge_e": -0.3, "Löwdin_charge_e": -0.36, "H–Cu": {"length_Å": 1.731, "range_Å": [1.67, 1.84], "ICOHP_eV": -1.32, "ICOBI": 0.17}}, {"atoms": "1 H, bonded to 2 Cu", "height_over_those_Å": 1.09, "Bader_charge_e": -0.3, "Löwdin_charge_e": -0.37, "H–Cu": {"length_Å": 1.633, "ICOHP_eV": -1.78, "ICOBI": 0.25}}], "lowest_and_highest_added_atom_over_the_starting_top_Å": [0.55, 1.14], "mean_distance_to_the_nearest_like_added_atom_Å": {"H": 3.3}, "the_surface's_atoms": [{"atoms": "7 Cu, bonded to 1 H of the added atoms", "rise_Å": 0.04, "Bader_charge_e": [-0.01, 0.11], "change_of_Löwdin_charge_e": 0.13, "back_bonds_an_atom": {"before": 8.7, "kept": 8.7}, "kept_back_bonds": {"to": "Cu", "length_Å": [2.493, 2.508], "ICOHP_eV": [-0.88, -0.81], "ICOBI": [0.126, 0.115]}}, {"atoms": "2 Cu, bonded to 2 H of the added atoms", "rise_Å": 0.07, "Bader_charge_e": [0.0, 0.22], "change_of_Löwdin_charge_e": 0.29, "back_bonds_an_atom": {"before": 7.0, "kept": 7.0}, "kept_back_bonds": {"to": "Cu", "length_Å": [2.474, 2.508], "ICOHP_eV": [-0.93, -0.73], "ICOBI": [0.142, 0.105]}}], "broken_back_bonds_in_the_cell": 0}, "levels_eV": {"work_function_before_and_after": {"r²SCAN+rVV10": [4.54, 4.69], "RPBE": [4.3, 4.45], "rev-vdW-DF2": [4.73, 4.85]}, "its_change": {"r²SCAN+rVV10": 0.15, "RPBE": 0.15, "rev-vdW-DF2": 0.12}}, "other_structures": {"others_that_r²SCAN+rVV10_relaxed_to_within_0.01_to_0.2_eV_a_cell": 7, "some_with_other_sites_or_bonds (which needn't be the next lowest)": [{"r²SCAN+rVV10_energy_above_this_one_eV_a_cell": 0.03, "added_atoms": "4 H bonded to 2 Cu. Broken bonds of the surface's own: 0."}, {"r²SCAN+rVV10_energy_above_this_one_eV_a_cell": 0.05, "added_atoms": "4 H bonded to 3 Cu. Broken bonds of the surface's own: 6. New ones: 4."}]}, "structure": {"about": "Relaxed in r²SCAN+rVV10, in Cartesian Å, and without its 32 deepest atoms.", "cell": [[10.07, 0.0, 0.0], [0.0, 7.121, 0.0], [0.0, 0.0, 28.0]], "added": ["H 1.26 3.56 11.87", "H 6.29 0.96 11.31", "H 8.83 6.15 11.28", "H 3.75 6.15 11.28"], "others": ["Cu 7.56 7.11 10.79", "Cu 5.03 7.11 10.79", "Cu 0.04 3.50 10.78", "Cu 2.47 3.50 10.78", "Cu 0.00 0.03 10.72", "Cu 2.51 0.03 10.72", "Cu 5.03 3.54 10.71", "Cu 7.56 3.54 10.71", "Cu 8.81 5.33 9.64", "Cu 3.77 5.33 9.64", "Cu 6.29 1.75 9.64", "Cu 1.26 5.34 9.54", "Cu 1.26 1.74 9.54", "Cu 6.29 5.32 9.53", "Cu 8.82 1.81 9.53", "Cu 3.77 1.81 9.53", "Cu 2.52 3.58 8.28", "Cu 10.06 3.57 8.28", "Cu 5.04 3.55 8.28", "Cu 7.55 3.55 8.28", "Cu 7.55 7.12 8.26", "Cu 5.04 7.12 8.26", "Cu 10.07 7.12 8.26", "Cu 2.52 7.12 8.26", "Cu 6.29 1.78 7.07", "Cu 3.78 5.34 7.06", "Cu 8.80 5.34 7.06", "Cu 1.26 1.80 7.03", "Cu 1.26 5.34 7.02", "Cu 6.29 5.35 7.02", "Cu 8.81 1.77 7.02", "Cu 3.78 1.77 7.02"]}, "run_times": ["r²SCAN+rVV10 relaxation of the starting surface in our DFT code, with other functionals' single points (64 atoms): 1,625 s on 16 vCPUs (AMD EPYC).", "r²SCAN+rVV10 relaxations of a gas in our DFT code, with other functionals' single points, 4 runs (1 to 2 atoms): 29 to 164 s each on 8 vCPUs (AMD EPYC).", "relaxations with the treatment undone, on the learned potential PET-MAD-S (1.6): 94 s on 32 vCPUs (Intel Xeon).", "r²SCAN+rVV10 relaxations of the surfaces that products leave behind, in our DFT code, with other functionals' single points, 2 runs (63 to 67 atoms): 877 to 2,497 s each on 32 vCPUs (AMD EPYC, Intel Xeon).", "basin hopping on the learned potentials PET-MAD-XS and PET-MAD-S (1.6), 2 runs (68 atoms): 442 to 504 s each on 16 vCPUs (AMD EPYC).", "random changes to structures, with no calculation: 5 s on 4 vCPUs (Intel Xeon).", "relaxations with a learned potential, and not DFT, 2 runs (68 atoms): 2 to 14 s each on one shared H100.", "r²SCAN+rVV10 relaxations of a coverage's candidates in our DFT code, with other functionals' single points (68 atoms): 1,988 s on 32 vCPUs (AMD EPYC)."]}